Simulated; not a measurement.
{"formula": "AgCo2Se4", "space_group": "Fd-3m", "property": "optical response and colour of a metal", "method": {"name": "r²SCAN", "program": "dft", "known_error": "In our tests on 21 metals, its reflectance near 633 nm missed the measured one by 4 percentage points in the median, but by 19 to 28 in copper, TiN and AuAl₂, and in an earlier test by 38 in VN."}, "notes": ["The spectrum is that of independent particles, without local fields or spin–orbit coupling. The free electrons' damping isn't calculated, but taken as 0.1 eV. The transitions between bands are smeared by 0.1 eV, and their lifetimes, which would smooth peaks and dips, are left out.", "A reflectance is a flat surface's at normal incidence, and the colour is that of its mirror reflection in daylight. They and ε are means over polarisations. The film is free-standing and has that mean ε, and the sunlight is AM1.5G. The sphere is far smaller than the wavelength, and a value for a range is a mean over photon energy. The dip is the lowest clear local minimum from 390 to 750 nm, and its place is only rough.", "The lowest plasmon is taken as the first energy at which ε₁ rises through zero with an ε₂ under 2, or under 5 if that zero is sharp. The strongest peak of energy loss can lie far higher."], "values": {"unscreened_plasma_energy_of_free_electrons_eV": 2.65, "lowest_plasmon_eV": 4.94, "interband_onset_eV": null, "width_of_clear_window_above_plasmon_eV": 0.0, "reflectance_percent": {"450 nm": 42, "550 nm": 44, "633 nm": 45, "650 nm": 44}, "permittivity_at_633_nm": {"ε1": 5.9, "ε2": 16}, "dip_in_reflectance": {"wavelength_nm": 390, "reflectance_percent": 36}, "interband_ε2": {"0.5 eV": 18, "0.75 eV": 28, "1 eV": 10, "1.25 eV": 13, "1.5 eV": 17, "2 eV": 16, "3 eV": 9.0, "5 eV": 3.5}, "colour_CIELAB": {"L*": 73, "a*": -2, "b*": 4, "C*": 4}, "sunlight_absorbed_by_an_opaque_piece_percent": 55, "daylight_through_a_10_nm_film_percent": 30, "absorption_of_a_small_sphere_in_water_um2_per_um3": {"400 to 700 nm": 18, "700 to 1350 nm": 5.9}, "mean_interband_ε2_from_800_to_2500_nm": 18}, "structure": {"origin_choice": 2, "cell": {"a": 10.229}, "sites": [["Ag", "8a", 0.125, 0.125, 0.125], ["Co", "16d", 0.5, 0.5, 0.5], ["Se", "32e", 0.2678, 0.2678, 0.2678]], "relaxed_in": "r²SCAN", "starting_structure": "a calculated one, made by putting other elements into a structure from the Materials Project or the Crystallography Open Database and relaxing it with the learned potential PET-OMat"}, "ground_state": {"method": "r²SCAN", "program": "dft", "energy_above_hull_meV_per_atom": 5, "magnetic_order": "none"}, "notes_on_the_results": {"notes": ["The mean ε₁ first rises through zero at 0.41 eV, but with an ε₂ of 16 that is too damped to count as a plasmon. The lowest zero that is sharp, or has little loss, is the plasmon at 4.94 eV.", "Up to 8 eV, the mean ε₂ of the transitions between bands has local peaks of 38 at 0.6 eV, 18 at 1.6 eV and 5.3 at 7.2 eV. It is already over 1 at 0.3 eV, the lowest energy that is looked at, so no onset is given. It is over 1 at the plasmon, so no clear window, in which it would stay under 1, opens there.", "Between 0.5 and 5 eV, a small sphere of it in water absorbs with its most prominent peak at 4.88 eV, where its cross-section for each volume is 82 μm² per μm³ and ε is −0.52 + 4.3i. The sphere's plasmon needs ε₁ near −3.5 and a small ε₂."]}, "run_times": {"this_property": ["r²SCAN single point with independent-particle optics (14 atoms, 6×6×6 k-mesh, 216 bands, k·p interpolation between the k-points): 91 s on 4 vCPUs (AMD EPYC)."]}}